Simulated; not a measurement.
{"formula": "La2TcPt3Si4", "space_group": "P-4m2", "property": "plasma frequency and Fermi velocity", "method": {"name": "r²SCAN", "program": "The DFT code and BoltzTraP2 26.3.1", "known_error": "In our tests on 28 metals, its plasma frequencies missed the measured ones by 13% in the median and were mostly too high, most of all in the magnets Fe and FeSn, at 1.7 and 2.6 times the measured."}, "notes": ["BoltzTraP2 interpolated the bands from 126 irreducible k-points. The sums over the Fermi surface are at 300 K, without spin–orbit coupling. The plasma frequency is Drude's, unscreened. All electrons are taken to have one mean free path λ, which isn't calculated. Correlations that make electrons heavier are left out."], "structure": {"cell": {"a": 4.269, "c": 9.957}, "sites": [["La", "2g", 0, 0.5, 0.256], ["Tc", "1a", 0, 0, 0], ["Pt", "1b", 0.5, 0.5, 0], ["Pt", "2g", 0, 0.5, 0.6215], ["Si", "1c", 0.5, 0.5, 0.5], ["Si", "1d", 0, 0, 0.5], ["Si", "2g", 0, 0.5, 0.8769]], "relaxed_in": "r²SCAN", "starting_structure": "a calculated one from the Alexandria database"}, "values": {"plasma_frequency_eV": 3.4, "rms_fermi_velocity_1e5_m_per_s": 4.94, "resistivity_times_mean_free_path_1e-16_ohm_m2": 22.5, "lowest_plasma_frequency_eV": 1.78, "highest_plasma_frequency_eV": 3.97, "resistivity_times_mean_free_path_along_best_axis_1e-16_ohm_m2": 16.9, "resistivity_times_mean_free_path_along_worst_axis_1e-16_ohm_m2": 67.0}, "ground_state": {"method": "r²SCAN", "program": "dft", "energy_above_hull_meV_per_atom": 0, "magnetic_order": "none"}, "notes_on_the_results": {"notes": ["The plasma frequency is 3.97 eV in the ab plane and 1.78 along c, with a root mean square of 3.40. On their own k-mesh, these sums have 0.33 states per eV and atom at the Fermi level.", "The resistivity times λ is 16.9 × 10⁻¹⁶ Ω m² in the ab plane and 67.0 along c, with a harmonic mean of 22.5."]}, "run_times": {"this_property": ["r²SCAN single point with band energies (10 atoms, 256 k-points, bands at 50 k-points): 25 s on 4 vCPUs (Intel Xeon).", "r²SCAN single point with band energies, 2 runs (10 atoms, 256 k-points): 14 s (bands at 126 k-points) and 31 s (bands at 320 k-points) on 16 vCPUs (Intel Xeon).", "BoltzTraP2, band interpolation and Boltzmann transport, 2 runs (10 atoms, 6 bands): 4 s (50 irreducible k-points) and 4 s (126 irreducible k-points) on 4 vCPUs (AMD EPYC).", "Together these used 14 vCPU-minutes."]}}